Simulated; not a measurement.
{"formula": "ZrVFe", "space_group": "Imma", "property": "magnetic moments under pressure", "method": {"name": "r²SCAN, from cells of slightly less and more volume with the shape and atoms relaxed, at 0 K", "program": "dft", "known_error": "In our tests of r²SCAN on three strongly magnetic metals, the net moment's fall with pressure was within 12% of the measured one in two of them, but three times too small in YFe₂, and in 29 crystals whose d ln m/d ln V was 1 or more, another meta-GGA found no magnetic order in half, and typically differed by a factor of two in the rest."}, "notes": ["r²SCAN can give V, Cr or Mn moments that are too large, or that the real metal lacks, and may then make it far too soft. In one test, on ten metals in which a third or more of the atoms were of those elements and had at least 1 μB, three bulk moduli were 24 to 43% below the measured ones, and the rest within 18%.", "The remaining notes are on the crystal's structure and ground state.", "r²SCAN can give a metal moments that are too large, or that the real one lacks, and can choose the wrong order."], "caution": "The crystal's structure or ground state is in some doubt; see the notes after the results.", "values": {"log_moment_slope_with_log_volume": 2.57, "hydrostatic_bulk_modulus_GPa": 121}, "structure": {"cell": {"a": 5.201, "b": 5.107, "c": 7.137}, "sites": [["Zr", "4e", 0, 0.25, 0.6272], ["V", "4c", 0.25, 0.25, 0.25], ["Fe", "4a", 0, 0, 0]], "relaxed_in": "r²SCAN", "starting_structure": "a calculated one from the Alexandria database"}, "ground_state": {"method": "r²SCAN", "program": "dft", "energy_above_hull_meV_per_atom": 0, "magnetic_order": "ferrimagnetic", "kind_of_order_is_decided_in_this_method": false}, "notes_on_the_results": {"notes": ["With 2% less and more volume (steps of 0.02 in ln V), and the shape and atoms relaxed, in the same magnetic order, the pressure changes by +2.52 and −2.31 GPa, which is a bulk modulus of 121 GPa. Each 1% of volume changes a by 0.32%, b by 0.28% and c by 0.40%.", "The integral of the spin density's size, which is 1.38 μB per atom, changes by −5.25% when squeezed and by +5.03% when stretched, so d ln m/d ln V is 2.57. The net moment changes by −0.004 and +0.006 μB per formula unit.", "The remaining notes are on the crystal's structure and ground state.", "The magnetic order is undecided, since the lowest states are too close to rank with confidence."]}, "run_times": {"this_property": ["r²SCAN relaxation in a fixed cell, 8 runs (6 atoms, 10×10×10 k-mesh, spin-polarised): from 9 s (1 step) to 23 s (3 steps) on 16 vCPUs (AMD EPYC), summing to 2.3 min."]}}